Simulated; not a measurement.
{"formula": "VNiSi", "space_group": "Pnma", "property": "magnetocrystalline anisotropy and orbital moments", "method": {"name": "r²SCAN with spin–orbit coupling, in the projected form, by second variation, summed by tetrahedra, without the spins' canting", "program": "dft", "known_error": "On 20 ferromagnetic metals in our tests, given their measured structures and orders, it had the measured easy direction for 16 and the anisotropy constant within a factor of two for 10, but another order can reverse its sign. r²SCAN has no unique form for spins that can tilt. On 60 random magnets with small cells, in the DFT code but with smearing, older PAW data and coarser k-meshes, the spin–orbit part in its multicollinear form, which we trust less, differed from the projected form's by a median of 21%, and had the other sign for 6."}, "notes": ["The anisotropy is for 0 K, and includes the dipolar energy. We haven't tested the orbital moments against measurements.", "The remaining notes are on the crystal's structure and ground state.", "r²SCAN can give a metal moments that are too large, or that the real one lacks, and can choose the wrong order."], "caution": "Some of these results are doubtful; see the notes after them.", "values": {"anisotropy_constant_MJ_per_m3": 0.03, "anisotropy_energy_meV_per_magnetic_atom": 0.0068, "easy_axis": "b", "hard_axis": "c", "direction_is_clear_of_the_k_point_error": false, "orbital_moments_μB": {"spins along b": {"V": -0.004, "Ni": 0.005}, "spins along a": {"V": -0.007, "Ni": 0.001}}}, "structure": {"cell": {"a": 5.913, "b": 3.615, "c": 6.841}, "sites": [["V", "4c", 0.0251, 0.25, 0.1754], ["Ni", "4c", 0.145, 0.25, 0.56], ["Si", "4c", 0.2666, 0.25, 0.8748]], "relaxed_in": "r²SCAN", "starting_structure": "a calculated one from the Materials Project"}, "ground_state": {"method": "r²SCAN", "program": "dft", "energy_above_hull_meV_per_atom": 0, "magnetic_order": "antiferromagnetic"}, "notes_on_the_results": {"notes": ["In the calculated order, spins are opposed in all of the V–V pairs at 3.02 Å and in all at 3.13 Å. The real crystal's pattern can be another.", "Spin–orbit coupling is added to the collinear state by second variation. In r²SCAN the spin moments within atomic spheres are V ±1.34, Ni ±0.06 μB.", "The easiest direction comes out as b. Spins along a cost 0.0068 meV per magnetic atom more, and along c, the hardest, 0.0092. The barrier between the first two is K = 0.0296 MJ/m³, to within about 0.0394 from the k-points and how they are summed. K is too near its error, so which direction is easier isn't settled.", "In meV per magnetic atom, the energy along a less that along b is made of −0.0020 from spin–orbit coupling in second variation with smearing, +0.0004 from removing the smearing and +0.0084 from the dipolar fields between the atoms (without a sample's shape). Half the change in each element's spin–orbit energy is V −0.0096, Ni +0.0088, Si −0.0007. That splits what two elements cause together equally between them, and would add up to the first part if second order were exact.", "Orbital moments are means over a site's atoms, projected on orthogonalised (Löwdin) atomic orbitals, in second variation, and positive where parallel to the atom's spin.", "The elements' parts nearly cancel, so second variation may be far off a self-consistent result.", "The dipolar part is summed over the spin density of the run without spin–orbit coupling. It leaves out each atom's field on itself, taking an atom to be all the points that lie nearest to it. With touching spheres as the atoms, it would be +0.0081 meV per magnetic atom, in place of +0.0084.", "In its projected form, r²SCAN sees the spin density only along the direction that is being tested, so a tilt of the spins away from that direction has no exchange field. Symmetry lets the spins cant when they lie along some of these directions. The projected form leaves out the energy of that canting, which can exceed the whole anisotropy, and reverse its sign.", "The finest k-mesh has 2,048 points. The directions' energies are summed on it by tetrahedra, which have no smearing but converge more slowly with the k-mesh. The density, the spin and orbital moments and the elements' shares have a Gaussian smearing of 0.1 eV. The PAW data and the cutoff, of 528 eV, are the defaults of the DFT code."]}, "run_times": {"this_property": ["r²SCAN single point (12 atoms, 256 k-points, spin-polarised): 43 s on 4 vCPUs (Intel Xeon).", "NumPy and SciPy, dipolar sum over the spin density: 6 s on 4 vCPUs (Intel Xeon).", "r²SCAN single point with force-theorem magnetic anisotropy, continued from the converged state (12 atoms, 256 k-points, 2,048-point k-mesh for the non-self-consistent bands, spin-polarised): 7.5 min on 4 vCPUs (Intel Xeon).", "Together these used 33 vCPU-minutes."]}}